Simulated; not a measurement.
{"formula": "ZrCo2Al5", "space_group": "I4/mmm", "property": "magnetocrystalline anisotropy and orbital moments", "method": {"name": "r²SCAN with spin–orbit coupling, in the projected form, by second variation, summed by tetrahedra", "program": "dft", "known_error": "On 20 ferromagnetic metals in our tests, given their measured structures and orders, it had the measured easy direction for 16 and the anisotropy constant within a factor of two for 10, but another order can reverse its sign. r²SCAN has no unique form for spins that can tilt. On 60 random magnets with small cells, in the DFT code but with smearing, older PAW data and coarser k-meshes, the spin–orbit part in its multicollinear form, which we trust less, differed from the projected form's by a median of 21%, and had the other sign for 6. In the projected form, second variation came within 10% of self-consistent runs for 56 of the 58 of those that had both."}, "notes": ["The anisotropy is for 0 K, and includes the dipolar energy. We haven't tested the orbital moments against measurements.", "The remaining notes are on the crystal's structure and ground state.", "r²SCAN puts the magnetic metals Cr, Fe and Co too low in energy beside many of their compounds, so one that has been made can seem unstable, most of all where that element is among its competing phases."], "caution": "The crystal's structure or ground state is in some doubt; see the notes after the results.", "values": {"anisotropy_constant_MJ_per_m3": -0.035, "anisotropy_energy_meV_per_magnetic_atom": -0.013, "easy_plane_at_right_angles_to": "c", "direction_is_clear_of_the_k_point_error": true, "spin_magnetisation_T": 0.05, "orbital_moments_μB": {"spins along c": {"Co": 0.008}, "spins along a": {"Co": 0.009}}}, "structure": {"cell": {"a": 3.959, "c": 14.611}, "sites": [["Zr", "2a", 0, 0, 0], ["Co", "4e", 0, 0, 0.2408], ["Al", "2b", 0, 0, 0.5], ["Al", "8g", 0, 0.5, 0.1509]], "relaxed_in": "r²SCAN", "starting_structure": "a calculated one, made by putting other elements into a structure from the Materials Project or the Crystallography Open Database and relaxing it with the learned potential PET-OMat"}, "ground_state": {"method": "r²SCAN", "program": "dft", "energy_above_hull_meV_per_atom": 14, "magnetic_order": "ferromagnetic", "kind_of_order_is_decided_in_this_method": false}, "notes_on_the_results": {"notes": ["Spin–orbit coupling is added to the collinear state by second variation. In r²SCAN the spin moments within atomic spheres are Co 0.32 μB.", "The spins lie in the plane at right angles to c. Along c they cost 0.0126 meV per magnetic atom more, so K = −0.0352 MJ/m³, to within about 0.0030 from the k-points and how they are summed.", "In meV per magnetic atom, the energy along a less that along c is made of −0.0142 from spin–orbit coupling in second variation with smearing, +0.0021 from removing the smearing and −0.0005 from the dipolar fields between the atoms (without a sample's shape). Half the change in each element's spin–orbit energy is Zr −0.0020, Co −0.0124, Al +0.0001. That splits what two elements cause together equally between them, and would add up to the first part if second order were exact.", "Orbital moments are means over a site's atoms, projected on orthogonalised (Löwdin) atomic orbitals, in second variation, and positive where parallel to the atom's spin.", "The anisotropy field 2|K|/M would be 1.64 T, but no field, magnetic hardness or energy product is given as a value where μ₀M is under 0.2 T.", "The dipolar part is summed over the spin density of the run without spin–orbit coupling. It leaves out each atom's field on itself, taking an atom to be all the points that lie nearest to it.", "In its projected form, r²SCAN sees the spin density only along the direction that is being tested, so a tilt of the spins away from that direction has no exchange field.", "The finest k-mesh has 4,096 points. The directions' energies are summed on it by tetrahedra, which have no smearing but converge more slowly with the k-mesh. The density, the spin and orbital moments and the elements' shares have a Gaussian smearing of 0.1 eV. The PAW data and the cutoff, of 561 eV, are the defaults of the DFT code.", "The remaining notes are on the crystal's structure and ground state.", "The magnetic order is undecided, since the lowest states are too close to rank with confidence. DFT often gives a metal weak moments that the real one lacks, so this one's may not be real."]}, "run_times": {"this_property": ["r²SCAN single point (8 atoms, 512 k-points, spin-polarised): 15 s on 4 vCPUs (Intel Xeon).", "NumPy and SciPy, dipolar sum over the spin density: 4 s on 4 vCPUs (Intel Xeon).", "r²SCAN single point with force-theorem magnetic anisotropy, continued from the converged state, 2 runs (8 atoms, 512 k-points, spin-polarised): 36 s and 2.0 min (4,096-point k-mesh for the non-self-consistent bands) on 4 vCPUs (Intel Xeon).", "Together these used 12 vCPU-minutes."]}}